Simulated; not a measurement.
{"formula": "Y3PtAg2", "space_group": "P-3m1", "property": "optical response and colour of a metal", "method": {"name": "r²SCAN", "program": "dft", "known_error": "In our tests on 21 metals, its reflectance near 633 nm missed the measured one by 4 percentage points in the median, but by 19 to 28 in copper, TiN and AuAl₂, and in an earlier test by 38 in VN."}, "notes": ["The spectrum is that of independent particles, without local fields or spin–orbit coupling. The free electrons' damping isn't calculated, but taken as 0.1 eV. The transitions between bands are smeared by 0.1 eV, and their lifetimes, which would smooth peaks and dips, are left out.", "A reflectance is a flat surface's at normal incidence, and the colour is that of its mirror reflection in daylight. They and ε are means over polarisations. The film is free-standing and has that mean ε, and the sunlight is AM1.5G. The sphere is far smaller than the wavelength, and a value for a range is a mean over photon energy. The dip is the lowest clear local minimum from 390 to 750 nm, and its place is only rough.", "r²SCAN puts the filled d bands of Ag too high, so any transitions from them begin too low, in a true metal by some tenths of an eV.", "The lowest plasmon is taken as the first energy at which ε₁ rises through zero with an ε₂ under 2, or under 5 if that zero is sharp. The strongest peak of energy loss can lie far higher. Over 8 eV ε₁ often grazes zero, so the plasmon can be many eV wide, and another zero could have counted. Its energy hasn't been tested against measurement."], "structure": {"cell": {"a": 5.036, "c": 6.212}, "sites": [["Y", "1a", 0, 0, 0], ["Y", "2d", "1/3", "2/3", 0.3506], ["Pt", "1b", 0, 0, 0.5], ["Ag", "2d", "1/3", "2/3", 0.8571]], "relaxed_in": "r²SCAN", "starting_structure": "a calculated one from the Alexandria database"}, "values": {"unscreened_plasma_energy_of_free_electrons_eV": 4.2, "polarisation_of_plasmon_and_onset": "none, as they are those of the mean ε", "lowest_plasmon_eV": 11.79, "interband_onset_eV": null, "reflectance_percent": {"450 nm": 27, "550 nm": 44, "633 nm": 51, "650 nm": 55}, "permittivity_at_633_nm": {"ε1": -3.6, "ε2": 6.0}, "dip_in_reflectance": {"wavelength_nm": 410, "reflectance_percent": 23}, "interband_ε2": {"0.5 eV": 99, "0.75 eV": 48, "1 eV": 30, "1.25 eV": 16, "1.5 eV": 8.3, "2 eV": 6.0, "3 eV": 4.7, "5 eV": 7.9}, "plasmonic_quality_−ε1/ε2_at_633_nm": 0.59, "colour_CIELAB": {"L*": 72, "a*": -3, "b*": 19, "C*": 19}, "sunlight_absorbed_by_an_opaque_piece_percent": 38, "daylight_through_a_10_nm_film_percent": 51, "width_of_hyperbolic_range_eV": 0.0, "absorption_of_a_small_sphere_in_water_um2_per_um3": {"400 to 700 nm": 33, "700 to 1350 nm": 5.9}, "mean_interband_ε2_from_800_to_2500_nm": 35}, "ground_state": {"method": "r²SCAN", "program": "dft", "energy_above_hull_meV_per_atom": 14, "magnetic_order": "none"}, "notes_on_the_results": {"notes": ["The mean ε₁ first rises through zero at 2.69 eV, but with an ε₂ of 4.6 that is too damped to count as a plasmon. With such a loss a zero counts only if its width is under a fifth of its energy, and this one's width is 1.00 eV. The lowest zero that is sharp, or has little loss, is the plasmon at 11.79 eV.", "Up to 8 eV, the mean ε₂ of the transitions between bands has local peaks of 7.3 at 2.2 eV and 10 at 4.5 eV. It is already over 1 at 0.3 eV, the lowest energy that is looked at, so no onset is given. A clear window, in which it stays under 1 just above the plasmon, is looked for only where the plasmon lies under 5 eV.", "At 633 nm, depending on the polarisation, it reflects 52% across c and 49% along c, a contrast of 3 points.", "Between 0.5 and 5 eV, a small sphere of it in water absorbs with its most prominent peak at 2.56 eV, where its cross-section for each volume is 43 μm² per μm³ and ε is −1.5 + 5.5i for the polarisation that absorbs most. By 5 eV that cross-section has risen further, to 57. The sphere's plasmon needs ε₁ near −3.5 and a small ε₂.", "From 5.15 eV to 5.43 eV, ε₁ is negative for one polarisation and positive for another, and that is the widest of several such stretches. But to count as hyperbolic it has to be larger in size than ε₂ in both, and no such range is 0.05 eV wide. Within that stretch it comes nearest at 5.22 eV, where ε is −0.24 + 8.0i across c and 0.20 + 7.2i along c."]}, "run_times": {"this_property": ["r²SCAN single point with independent-particle optics (6 atoms, 525 k-points, 59 empty bands, k·p interpolation between the k-points): 14 min on 4 vCPUs (AMD EPYC)."]}}